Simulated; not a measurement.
{"formula": "Zr2Pd4Zn3", "space_group": "C2/m", "property": "electric field gradients and quadrupole couplings", "method": {"name": "r²SCAN", "program": "our DFT code", "known_error": "In our tests on 74 crystals, 83 quadrupole couplings of various elements lay typically 10% from the measured ones, and within 25% four times in five, though small ones can be far off."}, "notes": ["The gradients are for atoms at rest. Vzz is the tensor's principal value of largest size. A coupling is the size of eQVzz/h, for the isotope's tabulated quadrupole moment Q (Stone, IAEA, INDC(NDS)-0833, 2021). A site's number counts its element's sites in the structure's order."], "caution": "Some of these results are doubtful; see the notes after them.", "values": {"sites": {"Zr": {"Vzz_1e21_V_per_m2": 4.36, "asymmetry": 0.22, "isotope": "91Zr", "quadrupole_coupling_size_MHz": 18.5, "highest_NQR_line_MHz": 5.51}, "Pd1": {"Vzz_1e21_V_per_m2": 2.96, "asymmetry": 0.97, "isotope": "105Pd", "quadrupole_coupling_size_MHz": 47.2, "highest_NQR_line_MHz": 12.6}, "Pd2": {"Vzz_1e21_V_per_m2": -2.21, "asymmetry": 0.91, "isotope": "105Pd", "quadrupole_coupling_size_MHz": 35.3, "highest_NQR_line_MHz": 9.48}, "Zn1": {"Vzz_1e21_V_per_m2": 1.71, "asymmetry": 0.14, "Vzz_axis": "at 89° to its shortest bond (to Pd)", "isotope": "67Zn", "quadrupole_coupling_size_MHz": 5.05, "highest_NQR_line_MHz": 1.51}, "Zn2": {"Vzz_1e21_V_per_m2": -1.64, "asymmetry": 0.57, "Vzz_axis": "at 34° to its shortest bond (to Zn)", "isotope": "67Zn", "quadrupole_coupling_size_MHz": 4.85, "highest_NQR_line_MHz": 1.38}}}, "structure": {"cell": {"a": 8.709, "b": 4.039, "c": 8.485, "beta": 107.11}, "sites": [["Zr", "4i", 0.3194, 0, 0.7751], ["Pd", "4i", 0.0222, 0, 0.3391], ["Pd", "4i", 0.3425, 0, 0.1097], ["Zn", "2a", 0, 0, 0], ["Zn", "4i", 0.3505, 0, 0.4417]], "relaxed_in": "r²SCAN", "starting_structure": "a calculated one from the Alexandria database"}, "ground_state": {"method": "r²SCAN", "program": "our DFT code", "energy_above_hull_meV_per_atom": 27, "magnetic_order": "none"}, "notes_on_the_results": {"notes": ["The gradient at Pd1 and Pd2 is what is left of large parts that cancel. In our repeats of gradients over 0.3 × 10²¹ V/m² that passed our other checks, our DFT code's and VASP's sizes differed by over a quarter at 3 of 36 sites of Pd and 12 of 55 of Pt.", "At Zr, Pd1 and Pd2, a coarser mesh of k-points may change the gradient by up to a quarter, or by 0.04 × 10²¹ V/m² where it is small.", "Where the asymmetry is near 1, Vzz's sign and axis say little."]}, "run_times": {"this_property": ["Our DFT code, r²SCAN single point with electric field gradients, 2 runs (9 atoms): 24 s (1,512 k-points) and 44 s (2,800 k-points) on 16 vCPUs (AMD EPYC)."]}}